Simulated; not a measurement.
{"formula": "Yb", "space_group": "P6_3/mmc", "property": "optical response and colour of a metal", "method": {"name": "r²SCAN", "program": "dft", "known_error": "In our tests on 21 metals, its reflectance near 633 nm missed the measured one by 4 percentage points in the median, but by 19 to 28 in copper, TiN and AuAl₂, and in an earlier test by 38 in VN."}, "notes": ["The spectrum is that of independent particles, without local fields or spin–orbit coupling. The free electrons' damping isn't calculated, but taken as 0.1 eV. The transitions between bands are smeared by 0.1 eV, and their lifetimes, which would smooth peaks and dips, are left out.", "A reflectance is a flat surface's at normal incidence, and the colour is that of its mirror reflection in daylight. They and ε are means over polarisations. The film is free-standing and has that mean ε, and the sunlight is AM1.5G. The sphere is far smaller than the wavelength, and a value for a range is a mean over photon energy. The dip is the lowest clear local minimum from 390 to 750 nm, and its place is only rough.", "Correlation, which makes the electrons of a narrow f band heavier, is left out, so the real plasma energies are probably lower. r²SCAN misplaces the f levels of Yb, so the transitions from or to them are unreliable.", "The lowest plasmon is taken as the first energy at which ε₁ rises through zero with an ε₂ under 2, or under 5 if that zero is sharp. The strongest peak of energy loss can lie far higher.", "The remaining notes are on the crystal's structure and ground state.", "A real form can lie above another if it is made at high pressure or temperature. DFT can also misrank two forms, as r²SCAN puts rutile above anatase, and hcp Co above bcc.", "r²SCAN binds trivalent Yb too weakly, by about 0.6 eV for each Yb atom beyond its usual error, and divalent YbCl₂ by 0.4, in our tests against measurement. It also puts Yb's filled 4f levels too high, which narrows the gap of a compound of divalent Yb or closes it."], "caution": "The crystal's structure or ground state is in some doubt; see the notes after the results.", "values": {"unscreened_plasma_energy_of_free_electrons_eV": 2.47, "least_unscreened_plasma_energy_over_polarisations_eV": 2.38, "polarisation_of_plasmon_and_onset": "none, as they are those of the mean ε", "lowest_plasmon_eV": 6.95, "interband_onset_eV": null, "reflectance_percent": {"450 nm": 61, "550 nm": 59, "633 nm": 56, "650 nm": 56}, "permittivity_at_633_nm": {"ε1": -3.9, "ε2": 18}, "dip_in_reflectance": {"wavelength_nm": 690, "reflectance_percent": 55}, "interband_ε2": {"0.5 eV": 70, "0.75 eV": 42, "1 eV": 30, "1.25 eV": 22, "1.5 eV": 20, "2 eV": 18, "3 eV": 7.5, "5 eV": 1.4}, "plasmonic_quality_−ε1/ε2_at_633_nm": 0.22, "colour_CIELAB": {"L*": 81, "a*": 0, "b*": -2, "C*": 2}, "sunlight_absorbed_by_an_opaque_piece_percent": 40, "daylight_through_a_10_nm_film_percent": 28, "width_of_hyperbolic_range_eV": 0.0, "absorption_of_a_small_sphere_in_water_um2_per_um3": {"400 to 700 nm": 21, "700 to 1350 nm": 6.7}, "mean_interband_ε2_from_800_to_2500_nm": 34}, "structure": {"cell": {"a": 3.657, "c": 6.03}, "sites": [["Yb", "2c", "1/3", "2/3", 0.25]], "relaxed_in": "r²SCAN", "starting_structure": "a measured one from the Crystallography Open Database"}, "ground_state": {"method": "r²SCAN", "program": "dft", "energy_above_hull_meV_per_atom": 28, "magnetic_order": "none"}, "notes_on_the_results": {"notes": ["The free electrons' plasma energy is 2.47 eV (2.4 across c and 2.6 along c). With the transitions between bands, the lowest plasmon lies at 6.95 eV, where the mean ε₁ rises through zero and ε₂, with the free electrons' part, is 1.5. By axis, the lowest plasmons are: 7.34 eV (a zero at 0.26 eV is too damped) across c and 6.90 eV (a zero at 1.26 eV is too damped) along c.", "Up to 8 eV, the mean ε₂ of the transitions between bands has a local peak of 1.8 at 6.2 eV. It is already over 1 at 0.3 eV, the lowest energy that is looked at, so no onset is given. A clear window, in which it stays under 1 just above the plasmon, is looked for only where the plasmon lies under 5 eV.", "At 633 nm, by axis, ε is −6.0 + 19i across c and 0.21 + 16i along c. Depending on the polarisation, it reflects 60% across c and 50% along c, a contrast of 10 points.", "Between 0.5 and 5 eV, a small sphere of it in water absorbs with its most prominent peak at 4.46 eV, where its cross-section for each volume is 199 μm² per μm³ and ε is −2.6 + 1.9i for the polarisation that absorbs most. The sphere's plasmon needs ε₁ near −3.5 and a small ε₂.", "From 1.26 eV to 2.06 eV, ε₁ is negative for one polarisation and positive for another, and that is the widest of several such stretches. But to count as hyperbolic it has to be larger in size than ε₂ in both, and no such range is 0.05 eV wide. Within that stretch it comes nearest at 1.60 eV, where ε is −5.7 + 20i across c and 1.6 + 16i along c.", "The remaining notes are on the crystal's structure and ground state.", "Its volume ends 16% smaller than in the measured structure from which it began, which is beyond the usual error.", "The crystal lies 28 meV per atom above another structure of this formula, one from the Materials Project in space group Im-3m.", "Spin–orbit coupling takes the ground state's density of states at the Fermi level from 1.11 to 4.49 per eV per atom. So large a change may come from a sharp peak, and is then unreliable."]}, "run_times": {"this_property": ["r²SCAN single point with independent-particle optics (2 atoms, 1,008 k-points, 30 empty bands, k·p interpolation between the k-points): 6.4 min on 4 vCPUs (AMD EPYC)."]}}